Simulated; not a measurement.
{"formula": "BiCoRhO6", "space_group": "P312", "property": "electric field gradients and quadrupole couplings", "method": {"name": "r²SCAN+U (U = 2.3 eV on Co)", "program": "dft", "known_error": "In our tests on 74 crystals, none a known magnet or with a U, 83 quadrupole couplings lay typically 10% from the measured ones, but small ones can be far off, and in four salts with nearly degenerate d orbitals Fe's Mössbauer splittings were mostly 1.6 to 3 times too large."}, "notes": ["The gradients are for atoms at rest. Vzz is the tensor's principal value of largest size. A coupling is the size of eQVzz/h, for the isotope's tabulated quadrupole moment Q (Stone, IAEA, INDC(NDS)-0833, 2021, and for Bi arXiv:2503.19488). The gradients are calculated with harder PAW data than usual, which can change the gradients at elements other than Bi by about a tenth.", "Spin–orbit coupling is left out, which can move the gradients at and beside Bi. In our tests it moved some heavy elements' by next to nothing, and Bi's in Bi₂Se₃ by over half.", "The gradients are those of the magnetic state, whose order, uneven filling of the orbitals or slight distortion can give a site a gradient or an asymmetry that the structure's symmetry forbids. Where it makes a site's atoms differ, the largest is given. An NQR line leaves out the hyperfine field of that order, which would split it.", "The remaining notes are on the crystal's structure and ground state.", "The magnetic orders were compared without spin–orbit coupling, which is strong on Rh, and can change which is lowest.", "r²SCAN+U can choose the wrong magnetic order, or give one to a crystal that really has none."], "caution": "Some of these results are doubtful; see the notes after them.", "structure": {"cell": {"a": 5.031, "c": 4.634}, "sites": [["Bi", "1a", 0, 0, 0], ["Co", "1d", "1/3", "2/3", 0.5], ["Rh", "1f", "2/3", "1/3", 0.5], ["O", "6l", 0.0086, 0.372, 0.2732]], "relaxed_in": "r²SCAN+U (U = 2.3 eV on Co)", "starting_structure": "a calculated one from the Alexandria database"}, "values": {"sites": {"Bi": {"Vzz_1e21_V_per_m2": -10.2, "asymmetry": 0.0, "Vzz_axis": "along c", "isotope": "209Bi", "quadrupole_coupling_size_MHz": 104, "highest_NQR_line_MHz": 17.3}, "Co": {"Vzz_1e21_V_per_m2": 0.12, "asymmetry": 0.0, "isotope": "59Co", "quadrupole_coupling_size_MHz": 1.25, "highest_NQR_line_MHz": 0.268}, "Rh": {"Vzz_1e21_V_per_m2": -0.4, "asymmetry": 0.0}, "O": {"Vzz_1e21_V_per_m2": -9.03, "asymmetry": 0.63, "isotope": "17O", "quadrupole_coupling_size_MHz": 5.59, "highest_NQR_line_MHz": 1.57}}}, "ground_state": {"method": "r²SCAN+U", "program": "dft", "energy_above_hull_meV_per_atom": 67, "magnetic_order": "ferromagnetic"}, "notes_on_the_results": {"notes": ["By Löwdin's projections, Bi's p orbital along the axis of Vzz holds 0.55 electrons, and the two across it 0.50 each on average. These counts move charge from anions to cations, so they compare only between sites with like neighbours, and to about 0.03 electron. In our tests an imbalance of under 0.2 electron followed the gradient poorly.", "At Co, Rh and O, a coarser mesh of k-points may change the gradient by up to a quarter, or by 0.04 × 10²¹ V/m² where it is small.", "The remaining notes are on the crystal's structure and ground state.", "The crystal comes out as a metal with its U, which suits insulators: a U favours moments, and an order of charges or orbitals that would open a gap can be missed."]}, "run_times": {"this_property": ["r²SCAN+U single point with electric field gradients, 2 runs (9 atoms, spin-polarised, 800 eV cutoff): 1.7 min (2,366 k-points) and 3.1 min (4,050 k-points) on 16 vCPUs (AMD EPYC).", "r²SCAN+U single point (9 atoms, 1,100 k-points, spin-polarised): 38 s on 16 vCPUs (AMD EPYC).", "Together these used 86 vCPU-minutes."]}}